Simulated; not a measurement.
{"formula": "Dy2O3", "space_group": "Ia-3", "property": "a dopant's or impurity's charge states, levels and formation energy", "of": {"defect": "interstitial Au"}, "series": ["Guests between the atoms in Dy2O3 (Ia-3)", "Au between the atoms in different crystals"], "results": {"r²SCAN": {"method": {"name": "r²SCAN supercell at one k-point, searched from several starting structures in PBEsol, corrected for its size, and set against HSE06's band edges, with the energies of the states that are stable or nearly so from a larger supercell of 160 atoms", "program": "VASP 6.6.1 for the supercells and the alignment of the band edges, and our DFT code for the host's permittivities, gap in HSE06 and competing phases, with our own scripts for the search, the relaxations and the size correction", "known_error": "As it's run here, against 10 measured levels of interstitials (all in Si or Ge), this method was 0.08 eV off on average, or 7% of the gap (18% at worst), where guessing mid-gap is 27% off. Any that it didn't find in the gap (2) count as at its edge. That passed our mark. As it's run here, against 33 measured levels of 4d and 5d metals on a site (21 in Si or Ge), this method was 0.18 eV off on average, or 14% of the gap (35% at worst), and mostly too high, where guessing mid-gap is 26% off. Any that it didn't find in the gap (5) count as at its edge. That passed our mark. The tests of the method as it's run here weren't blind: the calculation, and our rules for which values count, were refined after results on those cases had been seen, though nothing was fitted to them. Formation energies were checked only for 8 interstitial 3d metals in Si, and were 0.43 eV (16%) from measured ones on average, and mostly too low.", "formation_energies": "They are VASP's, all lowered by 0.21 eV, which is our DFT code's difference from it on single points at a charge of +1, each with its own elements. That is because VASP's PAW files here are lighter. For these runs in our DFT code, VASP's structures were stretched evenly by 0.67% in length, to its own lattice for this crystal."}, "values": {"host_band_gap_in_HSE06_eV": 5.45, "stable_charges": [4, 3, 1, -1], "further_charges_may_be_stable": true, "transition_levels": [{"charges": "+4/+3", "above_valence_band_eV": 0.33, "below_conduction_band_eV": 5.12}, {"charges": "+3/+1", "above_valence_band_eV": 1.19, "below_conduction_band_eV": 4.26}, {"charges": "+1/-1", "above_valence_band_eV": 3.25, "below_conduction_band_eV": 2.2}], "formation_energy_with_fermi_level_at_valence_band_top_eV": {"+5": -1.24, "+4": -1.31, "+3": -0.98, "+2": 0.22, "+1": 1.4, "0": 5.45, "-1": 7.89}, "formation_energy_with_fermi_level_in_mid_gap_eV": 4.12, "growth_for_these_energies": {"favours_the_defect": "most", "chemical_potentials_from_elements_at_0_K_eV": {"Au": 0.0}, "in_equilibrium_with": ["elemental Au"]}, "unpaired_electrons": {"+4": 1, "+3": 0, "+1": 0, "-1": 0}, "capture_of_a_carrier": {"charge_before": 3, "captures": "electron", "zero_phonon_line_eV": 4.25, "relaxation_energy_eV": 1.31, "mean_phonon_energy_meV": 63, "huang_rhys_factor": 20.8, "classical_barrier_to_nonradiative_capture_eV": 1.65, "emission_peak_if_radiative_eV": 2.94, "emission_width_at_300_K_eV": 0.74}}, "bader_charges": {"method": "Bader's partition of r²SCAN's density in our DFT code, on VASP's structures and spins, in units of e. They are usually much smaller than formal charges. For these runs in our DFT code, VASP's structures were stretched evenly by 0.67% in length, to its own lattice for this crystal.", "by_the_cell's_charge": {"+4": {"guest": 1.06, "nearest_neighbours": [{"element": "O", "count": 6, "mean_charge": -1.19, "in_the_perfect_crystal": -1.44}]}, "+3": {"guest": 0.91, "nearest_neighbours": [{"element": "O", "count": 4, "mean_charge": -1.19, "in_the_perfect_crystal": -1.44}]}, "+1": {"guest": 0.27, "nearest_neighbours": [{"element": "O", "count": 3, "mean_charge": -1.29, "in_the_perfect_crystal": -1.44}]}, "−1": {"guest": -0.71, "nearest_neighbours": [{"element": "Dy", "count": 3, "mean_charge": 2.06, "in_the_perfect_crystal": 2.16}, {"element": "O", "count": 4, "mean_charge": -1.41, "in_the_perfect_crystal": -1.44}]}, "−2": {"guest": -1.11, "nearest_neighbours": [{"element": "Dy", "count": 3, "mean_charge": 2.02, "in_the_perfect_crystal": 2.16}, {"element": "O", "count": 4, "mean_charge": -1.41, "in_the_perfect_crystal": -1.44}]}}}, "second_code": {"method": "Our DFT code repeated the stable states in r²SCAN as single points on VASP's structures and spins, with its own PAW files and its own energies of the elements. It then searched each for a lower electronic state, with the spin free and the atoms held. The structures, the band edges, any change in a larger supercell and any hydrogen-like estimate are taken from the first calculation, so those aren't checked. For these runs in our DFT code, VASP's structures were stretched evenly by 0.67% in length, to its own lattice for this crystal.", "levels_above_valence_band": {"(+4/+3)": {"VASP_eV": 0.33, "dft_eV": 0.34, "difference_as_percent_of_the_gap": 0.2}, "(+3/+1)": {"VASP_eV": 1.19, "dft_eV": 1.2, "difference_as_percent_of_the_gap": 0.2}, "(+1/−1)": {"VASP_eV": 3.25, "dft_eV": 3.24, "difference_as_percent_of_the_gap": -0.2}}, "formation_energy_from_the_elements_in_mid_gap": {"VASP_eV": 4.33, "dft_eV": 4.12, "difference_as_percent": -4.8}, "search_by_charge": {"+4": "It found no state more than 0.05 eV lower.", "+3": "It found no state more than 0.05 eV lower.", "+1": "It found no state more than 0.05 eV lower.", "−1": "It found no state more than 0.05 eV lower.", "−2": "It found no state more than 0.05 eV lower."}}, "g0w0": {"method": "Our DFT code ran G₀W₀ from r²SCAN, without spin–orbit coupling, on the host's own cell, with a k-mesh of 2×2×2, and on the defect's closed shells, with the supercell's 80 sites and one k-point. A closed shell's quasiparticle gives the level with the atoms held, and our own code corrects that for the cell's size, taking its charge as a point. VASP's energy of the relaxation that follows is added where an electron leaves, and subtracted where one arrives. A level that takes several electrons at once is the mean of its steps. These levels weren't converged in the cell's size or checked against measurements, and a d or f level can depend strongly on the functional from which G₀W₀ starts.", "host's_gap_eV": 5.9, "levels": {"(+4/+3)": {"r²SCAN's_level_as_percent_of_HSE06's_gap": 6, "G₀W₀'s_level_above_its_valence_band_eV": 0.07, "as_percent_of_its_gap": 1, "steps": [{"from_charge": 3, "to_charge": 4, "G₀W₀'s_level_with_the_atoms_held_eV": -0.41, "r²SCAN's_relaxation_energy_eV": 0.55, "change_in_a_larger_supercell_eV": -0.07}]}, "(+3/+1)": {"r²SCAN's_level_as_percent_of_HSE06's_gap": 22, "G₀W₀'s_level_above_its_valence_band_eV": 1.06, "as_percent_of_its_gap": 18, "steps": [{"from_charge": 3, "to_charge": 2, "G₀W₀'s_level_with_the_atoms_held_eV": 2.5, "r²SCAN's_relaxation_energy_eV": 1.31, "change_in_a_larger_supercell_eV": -0.05}, {"from_charge": 1, "to_charge": 2, "G₀W₀'s_level_with_the_atoms_held_eV": 0.19, "r²SCAN's_relaxation_energy_eV": 0.81, "change_in_a_larger_supercell_eV": -0.01}]}, "(+1/−1)": {"r²SCAN's_level_as_percent_of_HSE06's_gap": 60, "G₀W₀'s_level_above_its_valence_band_eV": 3.39, "as_percent_of_its_gap": 58, "steps": [{"from_charge": 1, "to_charge": 0, "G₀W₀'s_level_with_the_atoms_held_eV": 5.66, "r²SCAN's_relaxation_energy_eV": 1.36, "change_in_a_larger_supercell_eV": -0.03}, {"from_charge": -1, "to_charge": 0, "G₀W₀'s_level_with_the_atoms_held_eV": 1.5, "r²SCAN's_relaxation_energy_eV": 1.05, "change_in_a_larger_supercell_eV": -0.05}]}}}}, "HSE06": {"method": {"name": "HSE06 supercell at one k-point, with the atoms relaxed from where r²SCAN left them after a search in PBEsol, and corrected for its size, with r²SCAN's changes of energy in a larger supercell of 160 atoms", "program": "Our DFT code, after the semilocal runs in VASP 6.6.1, with our own scripts for the search, the relaxations and the size correction", "known_error": "As it's run here, against 9 measured levels of interstitials (all in Si or Ge), this method was 0.13 eV off on average, or 12% of the gap (28% at worst), where guessing mid-gap is 26% off. Any that it didn't find in the gap (2) count as at its edge. That missed our pass mark, since it lacked over a fifth of the levels. It gave no value for 1 more. As it's run here, against 33 measured levels of 4d and 5d metals on a site (21 in Si or Ge), this method was 0.12 eV off on average, or 10% of the gap (32% at worst), and mostly too high, where guessing mid-gap is 26% off. Any that it didn't find in the gap (6) count as at its edge. That passed our mark. The tests of the method as it's run here weren't blind: the calculation, and our rules for which values count, were refined after results on those cases had been seen, though nothing was fitted to them."}, "values": {"host_band_gap_eV": 5.46, "stable_charges": [4, 3, 1, -1], "further_charges_may_be_stable": true, "transition_levels": [{"charges": "+4/+3", "above_valence_band_eV": 0.1, "below_conduction_band_eV": 5.36}, {"charges": "+3/+1", "above_valence_band_eV": 1.16, "below_conduction_band_eV": 4.3}, {"charges": "+1/-1", "above_valence_band_eV": 3.39, "below_conduction_band_eV": 2.08}]}}, "DD-RSH-CAM": {"method": {"name": "DD-RSH-CAM supercell at one k-point, with the atoms relaxed from where r²SCAN left them after a search in PBEsol, and corrected for its size, with r²SCAN's changes of energy in a larger supercell of 160 atoms", "program": "Our DFT code, after the semilocal runs in VASP 6.6.1, with our own scripts for the search, the relaxations and the size correction", "known_error": "As it's run here, against 9 measured levels of interstitials (all in Si or Ge), this method was 0.23 eV off on average, or 20% of the gap (54% at worst), and mostly too high, where guessing mid-gap is 26% off. Any that it didn't find in the gap (2) count as at its edge. That missed our pass mark, since it lacked over a fifth of the levels. It gave no value for 1 more. As it's run here, against 31 measured levels of 4d and 5d metals on a site (21 in Si or Ge), this method was 0.17 eV off on average, or 13% of the gap (32% at worst), and mostly too high, where guessing mid-gap is 25% off. Any that it didn't find in the gap (6) count as at its edge. That passed our mark. It gave no value for 2 more. The tests of the method as it's run here weren't blind: the calculation, and our rules for which values count, were refined after results on those cases had been seen, though nothing was fitted to them."}, "values": {"host_band_gap_eV": 6.73, "stable_charges": [5, 4, 3, 2, 1, -1], "further_charges_may_be_stable": true, "transition_levels": [{"charges": "+5/+4", "above_valence_band_eV": 0.58, "below_conduction_band_eV": 6.15}, {"charges": "+4/+3", "above_valence_band_eV": 0.88, "below_conduction_band_eV": 5.84}, {"charges": "+3/+2", "above_valence_band_eV": 1.99, "below_conduction_band_eV": 4.74}, {"charges": "+2/+1", "above_valence_band_eV": 2.07, "below_conduction_band_eV": 4.66}, {"charges": "+1/-1", "above_valence_band_eV": 4.34, "below_conduction_band_eV": 2.38}], "capture_of_a_carrier": {"charge_before": 2, "captures": "electron", "zero_phonon_line_eV": 4.66, "relaxation_energy_eV": 1.65, "mean_phonon_energy_meV": null, "huang_rhys_factor": null, "classical_barrier_to_nonradiative_capture_eV": null, "emission_peak_if_radiative_eV": 3.01, "emission_width_at_300_K_eV": null}}}}, "agreement": "The functionals r²SCAN, HSE06 and DD-RSH-CAM agree that this defect can turn positive (a donor level) or negative (an acceptor level), but not on its charges: in r²SCAN and HSE06 it is stable at a charge of +4, +3, +1 and −1; in DD-RSH-CAM at +5, +4, +3, +2, +1 and −1. A level counts here however deep it is, and needn't dope the crystal. Further charges may be stable in each. Of the levels that can be compared, (+4/+3) differs most: r²SCAN, HSE06 and DD-RSH-CAM put it 6%, 2% and 13% of the way up their gaps, and differ by 11% of the gap. These results aren't independent: the hybrids start from r²SCAN's structures and spins, or from each other's, and try no other charge, and r²SCAN takes HSE06's band edges.", "formation_energy_from_the_elements_in_mid_gap": {"about": "The guest comes from its element at 0 K, and any atom that it replaces returns to its own, so no compound limits their chemical potentials. The Fermi level is in the middle of HSE06's gap, and each method has its own lowest charge there. The elements have r²SCAN's structures and magnetic orders in each method, but for weak moments and moves worth under 0.05 eV, and any change that r²SCAN found in a larger supercell is added in each. Unless it's noted otherwise, the r²SCAN and rev-vdW-DF2 values are VASP's, shifted by our DFT code's difference from it on single points in r²SCAN. The HSE06 value comes from the same code and supercells as its levels, with no dispersion forces. The rev-vdW-DF2 value comes from single points in VASP on r²SCAN's structures and spins, at each charge within 0.5 eV of the lowest in r²SCAN. HSE06's and rev-vdW-DF2's formation energies haven't been checked against measurements. The shift of VASP's values is 0.21 eV downwards.", "r²SCAN": {"program": "VASP, shifted towards our DFT code", "charge": 1, "energy_eV": 4.12}, "HSE06": {"no_value": "It isn't settled in this method."}, "rev-vdW-DF2": {"program": "VASP, shifted towards our DFT code", "charge": 1, "energy_eV": 4.07}, "agreement": {"on_the_sign": "they agree", "spread_eV": 0.05, "spread_as_percent_of_the_mean_size": 1}}, "explaining_quantities": {"about": "These are for the first supercell, and the charges that came out stable, except those whose energy is only an estimate. Each functional relaxes from the last one's structure, and stops once it's predicted to gain under 8 meV more (16 in r²SCAN, after its first step), so distances may be a few hundredths of an Å off its own minimum, or still the last one's. One k-point can split bonds that should be equal, by as much as 6% for a soft centre in a narrow gap, and so a splitting of that size doesn't show a real distortion. A guest's move off its site may be false too. Orbitals are Kohn–Sham ones at the supercell's one k-point, which misses the band edges, and count from that functional's own valence-band top with no correction for the cell's charge, so they aren't transition levels. The nearest atoms needn't all be bonded.", "host_band_edges_on_r²SCAN's_structure_with_the_mean_potentials_aligned": {"r²SCAN": {"valence_band_top_eV": 0.0, "conduction_band_bottom_eV": 4.52}, "HSE06": {"valence_band_top_eV": -0.75, "conduction_band_bottom_eV": 4.7}}, "host_static_permittivity_in_r²SCAN_principal_values": [12.7, 12.7, 12.7], "r²SCAN": {"moments_and_shares": "within VASP's atomic spheres", "by_charge": {"+4": {"no_atom_moved_in_this_functional": true, "nearest_atoms_Å": {"O": [2.06, 2.06, 2.06, 2.06, 2.36, 2.36]}, "largest_move_of_a_host_atom_Å": 0.32, "the_cell's_moment_μB": 1, "moment_on_the_guest_μB": 0.25, "highest_filled_orbital": {"eV": -0.18, "percent_on_the_guest": 3}, "lowest_empty_orbital": {"eV": 0.71, "percent_on_the_guest": 30}}, "+3": {"no_atom_moved_in_this_functional": true, "nearest_atoms_Å": {"O": [2.06, 2.06, 2.06, 2.06, 2.54, 2.54]}, "largest_move_of_a_host_atom_Å": 0.32, "the_cell's_moment_μB": 0, "highest_filled_orbital": {"eV": 0.29, "percent_on_the_guest": 20}, "lowest_empty_orbital": {"eV": 1.61, "percent_on_the_guest": 43}}, "+1": {"no_atom_moved_in_this_functional": true, "nearest_atoms_Å": {"O": [2.01, 2.05, 2.4], "Dy": [2.59]}, "largest_move_of_a_host_atom_Å": 0.72, "the_cell's_moment_μB": 0, "highest_filled_orbital": {"eV": 0.42, "percent_on_the_guest": 28}, "lowest_empty_orbital": {"eV": 4.38, "percent_on_the_guest": 29}}, "-1": {"nearest_atoms_Å": {"O": [2.43, 2.71, 2.84, 2.87], "Dy": [2.59, 2.7, 2.71]}, "largest_move_of_a_host_atom_Å": 2.68, "the_cell's_moment_μB": 0, "highest_filled_orbital": {"eV": 1.11, "percent_on_the_guest": 29}, "lowest_empty_orbital": {"eV": 4.26, "percent_on_the_guest": 19}}, "-2": {"is_settled": false, "nearest_atoms_Å": {"O": [2.49, 2.73, 3.03, 3.04], "Dy": [2.52, 2.69, 2.7]}, "largest_move_of_a_host_atom_Å": 2.71, "the_cell's_moment_μB": 1, "moment_on_the_guest_μB": 0.09, "highest_filled_orbital": {"eV": 3.62, "percent_on_the_guest": 20}, "lowest_empty_orbital": {"eV": 4.38, "percent_on_the_guest": 17}}}}, "HSE06": {"moments_and_shares": "Hirshfeld's and Voronoi's, in our DFT code", "by_charge": {"+4": {"nearest_atoms_Å": {"O": [2.03, 2.03, 2.03, 2.03, 2.32, 2.32]}, "largest_move_of_a_host_atom_Å": 0.35, "the_cell's_moment_μB": 1, "moment_on_the_guest_μB": 0.27, "highest_filled_orbital": {"eV": -0.15, "percent_on_the_guest": 11}, "lowest_empty_orbital": {"eV": 1.86, "percent_on_the_guest": 28}}, "+3": {"nearest_atoms_Å": {"O": [2.03, 2.03, 2.03, 2.03]}, "largest_move_of_a_host_atom_Å": 0.34, "the_cell's_moment_μB": 0, "highest_filled_orbital": {"eV": 0.31, "percent_on_the_guest": 17}, "lowest_empty_orbital": {"eV": 3.1, "percent_on_the_guest": 39}}, "+1": {"nearest_atoms_Å": {"O": [1.99, 2.03, 2.4], "Dy": [2.61]}, "largest_move_of_a_host_atom_Å": 0.75, "the_cell's_moment_μB": 0, "highest_filled_orbital": {"eV": 0.61, "percent_on_the_guest": 29}, "lowest_empty_orbital": {"eV": 5.55, "percent_on_the_guest": 18}}, "-1": {"nearest_atoms_Å": {"O": [2.4, 2.69, 2.82, 2.86], "Dy": [2.59, 2.7, 2.71]}, "largest_move_of_a_host_atom_Å": 2.68, "the_cell's_moment_μB": 0, "highest_filled_orbital": {"eV": 1.51, "percent_on_the_guest": 37}, "lowest_empty_orbital": {"eV": 5.15, "percent_on_the_guest": 25}}, "-2": {"is_settled": false, "nearest_atoms_Å": {"O": [2.47, 2.71, 3.01, 3.01], "Dy": [2.53, 2.69, 2.7]}, "largest_move_of_a_host_atom_Å": 2.71, "the_cell's_moment_μB": 1, "moment_on_the_guest_μB": 0.22, "highest_filled_orbital": {"eV": 4.16, "percent_on_the_guest": 28}, "lowest_empty_orbital": {"eV": 5.32, "percent_on_the_guest": 24}}}}, "DD-RSH-CAM": {"moments_and_shares": "Hirshfeld's and Voronoi's, in our DFT code", "by_charge": {"+5": {"nearest_atoms_Å": {"O": [1.99, 1.99, 1.99, 1.99, 1.99, 1.99]}, "largest_move_of_a_host_atom_Å": 0.39, "the_cell's_moment_μB": 0, "highest_filled_orbital": {"eV": -0.21, "percent_on_the_guest": 0}, "lowest_empty_orbital": {"eV": 4.07, "percent_on_the_guest": 34}}, "+4": {"nearest_atoms_Å": {"O": [2.01, 2.01, 2.01, 2.01, 2.32, 2.32]}, "largest_move_of_a_host_atom_Å": 0.37, "the_cell's_moment_μB": 1, "moment_on_the_guest_μB": 0.24, "highest_filled_orbital": {"eV": -0.09, "percent_on_the_guest": 2}, "lowest_empty_orbital": {"eV": 3.43, "percent_on_the_guest": 27}}, "+3": {"nearest_atoms_Å": {"O": [2.01, 2.01, 2.01, 2.01]}, "largest_move_of_a_host_atom_Å": 0.36, "the_cell's_moment_μB": 0, "highest_filled_orbital": {"eV": 0.33, "percent_on_the_guest": 16}, "lowest_empty_orbital": {"eV": 4.77, "percent_on_the_guest": 39}}, "+2": {"nearest_atoms_Å": {"O": [2.19, 2.19, 2.2, 2.2, 2.49, 2.49]}, "largest_move_of_a_host_atom_Å": 0.19, "the_cell's_moment_μB": 1, "moment_on_the_guest_μB": 0.41, "highest_filled_orbital": {"eV": 0.68, "percent_on_the_guest": 24}, "lowest_empty_orbital": {"eV": 4.54, "percent_on_the_guest": 43}}, "+1": {"nearest_atoms_Å": {"O": [1.99, 2.02, 2.4], "Dy": [2.59]}, "largest_move_of_a_host_atom_Å": 0.74, "the_cell's_moment_μB": 0, "highest_filled_orbital": {"eV": 0.71, "percent_on_the_guest": 30}, "lowest_empty_orbital": {"eV": 6.92, "percent_on_the_guest": 15}}, "-1": {"nearest_atoms_Å": {"O": [2.4, 2.68, 2.8, 2.85], "Dy": [2.59, 2.71, 2.71]}, "largest_move_of_a_host_atom_Å": 2.68, "the_cell's_moment_μB": 0, "highest_filled_orbital": {"eV": 1.98, "percent_on_the_guest": 40}, "lowest_empty_orbital": {"eV": 6.52, "percent_on_the_guest": 25}}, "-2": {"is_settled": false, "nearest_atoms_Å": {"O": [2.46, 2.71, 3.0, 3.0], "Dy": [2.53, 2.7, 2.7]}, "largest_move_of_a_host_atom_Å": 2.7, "the_cell's_moment_μB": 1, "moment_on_the_guest_μB": 0.22, "highest_filled_orbital": {"eV": 4.72, "percent_on_the_guest": 28}, "lowest_empty_orbital": {"eV": 6.68, "percent_on_the_guest": 24}}, "-3": {"is_settled": false, "nearest_atoms_Å": {"O": [2.5, 2.68, 3.01, 3.02], "Dy": [2.55, 2.7, 2.71]}, "largest_move_of_a_host_atom_Å": 2.68, "the_cell's_moment_μB": 2, "moment_on_the_guest_μB": 0.23, "highest_filled_orbital": {"eV": 4.63, "percent_on_the_guest": 27}, "lowest_empty_orbital": {"eV": 6.61, "percent_on_the_guest": 24}}}}}, "structure": {"host": {"relaxed_in": "r²SCAN", "relaxed_by": "VASP 6.6.1", "cell": {"a": 10.599}, "sites": [["Dy", "8a", 0, 0, 0], ["Dy", "24d", 0.2823, 0, 0.25], ["O", "48e", 0.0986, 0.1412, 0.6295]], "starting_structure": "a calculated one from the Materials Project"}, "defect_in_r²SCAN": {"supercell_vectors_Å": [[0.0, 0.0, -10.599], [0.0, 10.599, 0.0], [10.599, 0.0, 0.0]], "the_16_nearest_atoms_from_the_guest_by_charge_Å": {"+4": [["O", -1.19, 1.38, 0.96], ["O", 1.19, -1.38, -0.96], ["O", 0.96, 1.21, -1.36], ["O", -0.96, -1.21, 1.37], ["O", -1.56, -1.15, -1.33], ["O", 1.56, 1.15, 1.33], ["Dy", 0.04, 0.35, 2.88], ["Dy", -0.04, -0.35, -2.88], ["Dy", 2.89, 0.05, -0.28], ["Dy", -2.89, -0.05, 0.28], ["Dy", -0.34, -2.91, -0.04], ["Dy", 0.34, 2.91, 0.04], ["O", -1.29, 3.72, -1.13], ["O", 1.29, -3.72, 1.13], ["O", -1.14, 1.29, -3.73], ["O", 1.14, -1.29, 3.73]], "+3": [["O", -1.2, 1.36, 0.97], ["O", 1.2, -1.36, -0.97], ["O", 1.39, 0.98, 1.16], ["O", -1.39, -0.98, -1.16], ["O", 1.25, 1.39, -1.72], ["O", -1.26, -1.39, 1.72], ["Dy", -0.08, 0.24, 2.85], ["Dy", -0.39, -2.84, 0.12], ["Dy", 0.39, 2.84, -0.12], ["Dy", 0.08, -0.24, -2.86], ["Dy", 2.88, 0.07, -0.38], ["Dy", -2.88, -0.08, 0.38], ["O", 3.7, -1.12, 1.27], ["O", -3.7, 1.12, -1.28], ["O", 1.27, -3.72, 1.15], ["O", -1.27, 3.72, -1.16]], "+1": [["O", -0.01, 1.11, 1.67], ["O", 0.42, -1.57, -1.25], ["O", -2.1, 0.96, -0.67], ["Dy", 2.37, -0.81, 0.63], ["Dy", -1.32, -0.49, -2.41], ["O", 0.8, -2.01, 1.77], ["Dy", -0.95, 2.7, 0.39], ["Dy", -0.88, -2.83, 0.38], ["O", 2.87, 0.87, -0.88], ["Dy", -0.57, -0.53, 3.11], ["O", -2.17, -1.55, 1.89], ["O", -2.47, -1.98, -1.0], ["O", 0.38, 0.54, -3.43], ["O", 0.73, 3.35, -0.97], ["Dy", -3.54, -0.48, 0.38], ["Dy", 1.75, 2.1, -2.53]], "-1": [["O", -1.74, 0.6, -1.59], ["Dy", -0.65, 2.44, -0.57], ["Dy", -0.21, -1.05, 2.48], ["O", 1.23, -2.18, 1.04], ["Dy", 2.46, -1.06, -0.42], ["O", 0.87, -1.93, -1.9], ["O", -1.77, -1.96, 1.13], ["Dy", -3.14, -0.88, -0.44], ["Dy", -0.81, -0.89, -3.08], ["Dy", -0.35, -3.3, -0.28], ["Dy", 2.16, 1.76, 1.89], ["O", 0.71, 3.14, 1.05], ["O", -2.1, -2.33, -1.81], ["O", 1.08, 0.55, 3.45], ["O", 1.06, 3.03, -1.83], ["O", 3.54, 0.2, 1.07]], "-2, not settled": [["O", -1.78, 0.51, -1.67], ["Dy", -0.69, 2.34, -0.63], ["Dy", -0.3, -1.16, 2.41], ["Dy", 2.39, -1.15, -0.52], ["O", 1.18, -2.26, 0.97], ["O", -1.81, -2.15, 1.13], ["O", 0.85, -2.13, -1.99], ["Dy", 2.1, 1.63, 1.8], ["Dy", -3.08, -0.93, -0.43], ["O", 0.67, 3.06, 0.99], ["Dy", -0.81, -0.98, -3.08], ["Dy", -0.38, -3.39, -0.35], ["O", 1.05, 0.44, 3.41], ["O", 3.5, 0.07, 1.0], ["O", 1.05, 2.96, -1.9], ["O", -2.11, -2.42, -1.84]]}}}, "notes": {"on all the methods": ["Charges from +5 to −3 were calculated, in a supercell of 80 atoms whose images lie 10.6 Å apart. There, at one mean-value k-point, away from Γ, VASP relaxed 284 defect structures with PBEsol, and then, with r²SCAN, the best at each charge that the defect held. A relaxation stops, often at its first step in the second functional, once it is predicted to gain under 4 meV more in the first or 8 meV in the second (16 after its first step), and that gain is counted. One that runs out of steps may have up to 50 meV left. The size correction (after Kumagai and Oba) uses a static permittivity of 12.7. Of the structures in PBEsol, 216 began from random places, at charges of +5, +4, +3, +2, +1, 0, −1, −2 and −3, and 27 of these came to no usable end. An earlier best structure at each such charge was also relaxed further in PBEsol, towards a tolerance of 0.2 meV. Where PBEsol left other forms near the best there, the lowest few were relaxed in r²SCAN too. Last, eleven in PBEsol began from the best structure of a nearby charge. That stage, with its finds carried to nearby charges, lowered the first supercell's own state by 0.21 eV at +1, 0.96 eV at −1, 1.32 eV at −2 and 1.83 eV at −3.", "Only its likeliest places and some random ones were calculated, so a lower one may have been missed.", "A guest that takes a host atom's site, and leaves that atom between the others, can count as this defect too, but the search often misses such forms. The values aren't compared with those of the two as separate defects, which may cost less.", "Only the nearest neighbours are listed, so longer bonds may be left out.", "Every value leaves out spin–orbit coupling, which in r²SCAN narrows the host's gap by 0.02 eV (0%). It is strong in the 5d shell of Au, so any level or spin that involves that shell is less sure.", "The host was relaxed with its symmetry kept. On a coarser k-mesh that both codes took, VASP's gap with the supercell's PAW files differs from our DFT code's in HSE06 by +0.041 eV (+0.7%), and in DD-RSH-CAM by +0.044 eV (+0.7%). The conduction-band bottom is set by our DFT code's gap, so depths below it from VASP's cells would change by as much against VASP's own.", "DD-RSH-CAM's share of exact exchange comes from the electronic permittivity in r²SCAN, and wasn't made self-consistent. Fitted to the screening in the random-phase approximation on r²SCAN's bands, its inverse range is 1.41 Å⁻¹.", "The search can still miss a lower structure. In 91 settled defects of a random sample, twelve further random starting structures at each charge that they held lowered the least energy at some Fermi level by over 0.1 eV in 11, in r²SCAN's first supercell. The median of those falls was 0.4 eV (17% of the gap), and the largest 1.9 eV. Counting unstable charges too, 27 of 424 states fell by over 0.1 eV. This record's search had one more round than was tested there, and how often that still misses a structure wasn't measured.", "Our DFT code ran the hybrids, and any G₀W₀, on VASP's lattice, where its own r²SCAN has this crystal under a pressure of 3.3 GPa. ", "At a charge of +1, the search's last stage replaced its earlier state, for a gain of under 0.5 eV. That earlier state could still be the lower in a larger supercell or a hybrid.", "To scale any error here, 0.1 eV is 1.8% of this crystal's gap in HSE06. The tests and other runs of ours that the methods' notes cite mostly used earlier builds of the programs."], "on r²SCAN": ["Aligned by the mean electrostatic potential, HSE06's valence-band top lies 0.75 eV below r²SCAN's, and its conduction-band bottom 0.18 eV above r²SCAN's, whose gap is 4.52 eV with the supercell's settings. The 4f electrons of Dy are held in the core, so any band edge, level or trapping that they would bring is left out. Unless it is said below, a deep level stays put while those edges move, so its depth changes by that edge's shift.", "With r²SCAN, VASP also relaxed the states that are stable or nearly so in a larger supercell, of 160 atoms whose images lie 15.0 Å apart, and corrected them likewise. That changed their energies by +0.28 eV at +5, +0.12 eV at +4, +0.05 eV at +3, 0.00 eV at +2, −0.01 eV at +1, −0.04 eV at 0, −0.10 eV at −1, −0.22 eV at −2 and +0.11 eV at −3. The results include those changes, while the structures and the relaxation that follows a capture are the first cell's. Any other charge takes the change of the nearest one that was repeated. Counting from the valence-band top, the first cell alone gave (+5/+4) at 0.09 eV; (+4/+3) at 0.40 eV; (+3/+1) at 1.22 eV; (+1/−1) at 3.29 eV; (−1/−2) at 5.00 eV; (−2/−3) at 5.44 eV. Not all of that is settled. A still larger cell might move (−1/−2) by up to as much again, either way.", "The level (+3/+1) takes more than one electron at once, but there the charge +2 lies 0.02 eV higher, so near that a negative U isn't shown. The level (+1/−1) takes more than one electron at once (negative U), and there the charge 0 lies 0.80 eV higher.", "At a charge of +3, it has 4 O at 2.06 Å. At a charge of +4, with one unpaired electron and 75% of the atoms' spin on two O and one Au, it has 6 O at 2.06 to 2.36 Å. At a charge of +1, it has 3 O at 2.01 to 2.40 Å, and one Dy atom has moved 0.7 Å away from it. At a charge of −1, it has 4 O at 2.43 to 2.87 Å and 3 Dy at 2.59 to 2.71 Å, and 2 O atoms have moved 2.5 to 2.7 Å off their sites. At a charge of −2, with one unpaired electron and 65% of the atoms' spin on four Dy and one Au, it has 4 O at 2.49 to 3.04 Å and 3 Dy at 2.52 to 2.70 Å, and 2 O atoms have moved 2.5 to 2.7 Å off their sites.", "At a charge of +3 the defect can capture an electron from the conduction-band bottom, which frees 4.25 eV. The atoms then move, by 2.8 amu^½ Å in mass-weighted distance, and give 1.31 eV to phonons, so the emission peaks at 2.94 eV. Of that relaxation, 0.30 eV is the correction for the cell's size, mostly for the ions' polarisation beyond it. The motion and its forces are only those within the cell. By the forces that set off that motion, the phonons' mean energy is 63 meV, and so the Huang–Rhys factor is 21. That makes the band 0.68 eV wide at half its height in the cold, and 0.74 eV at 300 K. The two states' parabolas cross 1.6 eV up, which is the classical barrier to capture without light. Any error in HSE06's gap passes into these energies. This capture is at the level (+3/+2), 1.21 eV above the valence-band top and 4.25 eV below the conduction-band bottom. That isn't among the levels above, since the state at a charge of +2 misses being stable by 0.02 eV where it comes nearest. In that state, with one unpaired electron and 35% of the atoms' spin on one Au, it has 6 O at 2.23 to 2.50 Å. Stiff modes rule the phonons' mean energy, so the Huang–Rhys factor is a lower bound. This isn't the light of a transition within Au's own d or f shells, which wasn't calculated. In our tests of an earlier version of this method in GaN, emission peaks were 0.15 to 0.9 eV too low, or 4 to 26% of its gap.", "Where Au has a partly filled d or f shell, its levels are less sure, since r²SCAN misplaces such a shell.", "A charge more negative than −1 would be unusual for this defect, and isn't counted. Its last electrons may be trapped on the host's atoms beside it. Whether a charge more negative than −1 is stable isn't known, since that turns on an energy that this method can't give.", "These numbers aren't settled, and are only for information. With the Fermi level at the valence-band top, the formation energy came out at 12.78 eV at a charge of −2 and 18.54 eV at −3. Counted from the valence-band top, the runs put the level (−1/−2) at 4.88 eV.", "With the Fermi level less than 0.33 eV above the valence-band top its energy is below zero, so it would form until it had pushed the Fermi level back.", "At a charge of +5, where it isn't stable, the last carriers may be the band's own, which only so small a cell holds near the defect. The size correction reaches 4.2 eV in the first supercell, so the energy at a charge of +5, +4 and +3 is less sure. The level (+4/+3) lies inside r²SCAN's own valence band, and would leave the gap if it moved with that edge to HSE06's. By this method, the last hole at a charge of +4 is bound hardly more deeply, if at all, than one that traps itself in the perfect crystal, which gains 0.48 eV with its self-interaction avoided. So it may belong or pass to the host, and that charge may not be stable. HSE06 often makes so wide a gap too narrow, by a few tenths of an eV or, in the widest, by over 2 eV, so levels may lie further from one edge or both than is given, and one just inside the true gap may be missed. The edges' error also passes into the formation energies of charged states, and of those with a shallow or localised carrier.", "The search was cut short on the side of more negative charges, so one that isn't counted may be stable near the conduction band.", "The chemical potentials rest on energies at 0 K in r²SCAN, by our DFT code, of the elements, the host and any competing phases, each relaxed within its symmetry and searched for lower magnetic states in small cells. Those phases were picked from lists of known and predicted crystals by earlier calculations and learned potentials' estimates, so one may have been missed. Unmeasured cells that seem to be only the host with a little of the guest weren't counted.", "In our DFT code's runs too the 4f electrons of Dy were held in the core, which can put a potential that is counted from the metal some tenths of an eV off."], "on HSE06": ["Our DFT code then relaxed the perfect cell and eleven of the defect's structures in HSE06, on the same lattice. The perfect cell's atoms hardly moved. The valence-band top and the gap of 5.46 eV are HSE06's by our DFT code for the crystal's own cell, whose atoms were relaxed likewise, but on a k-mesh and with its symmetry kept. That widened the gap by 0.01 eV. The 4f electrons of Dy are held in the core, so any band edge, level or trapping that they would bring is left out.", "The study in r²SCAN has these doubts. A charge more negative than −1 would be unusual for this defect, and isn't counted. Its last electrons may be trapped on the host's atoms beside it. Whether a charge more negative than −1 is stable isn't known, since that turns on an energy that this method can't give. The hybrid started only from its structures, so a level beside a charge of −2 isn't settled here either.", "At each structure's end our DFT code searched for a lower electronic state, with the net spin free. The atoms were held in that search, so it can miss a state that is lower only once they have moved. For the states that count it found none more than 0.03 eV lower.", "With r²SCAN, VASP also relaxed the states that are stable or nearly so in a larger supercell, of 160 atoms whose images lie 15.0 Å apart, and corrected them likewise. That changed their energies by +0.28 eV at +5, +0.12 eV at +4, +0.05 eV at +3, 0.00 eV at +2, −0.01 eV at +1, −0.04 eV at 0, −0.10 eV at −1, −0.22 eV at −2 and +0.11 eV at −3. HSE06 wasn't run in that cell, and its energies at those charges are given the same changes. A still larger cell might move a level by up to as much again, either way. Any other charge takes the change of the nearest one that was repeated.", "As the Fermi level rises through the gap, the defect's charge seems to go from +4 to +3, then +1, then −1, then −2. (+4/+3) lies 0.10 eV above the valence-band top and 5.36 eV below the conduction-band bottom. (+3/+1) lies 1.16 eV above the valence-band top and 4.30 eV below the conduction-band bottom. It takes more than one electron at once, but there the charge +2 lies 0.04 eV higher, so near that a negative U isn't shown. (+1/−1) lies 3.39 eV above the valence-band top and 2.08 eV below the conduction-band bottom. It takes more than one electron at once (negative U), and there the charge 0 lies 0.81 eV higher. (−1/−2) isn't settled, and came out 4.88 eV above the valence-band top and 0.59 eV below the conduction-band bottom.", "Counting from the valence-band top, the study from r²SCAN's energies, in HSE06's gap of 5.45 eV on r²SCAN's structure, has (+4/+3) at 0.33 eV; (+3/+1) at 1.19 eV; (+1/−1) at 3.25 eV; (−1/−2) at 4.89 eV. Not all of that study's levels are settled.", "At a charge of +3, it has 4 O at 2.03 Å. At a charge of +4, with one unpaired electron and 83% of the atoms' spin on two O and one Au, it has 6 O at 2.03 to 2.32 Å. At a charge of +1, it has 3 O at 1.99 to 2.40 Å, and one Dy atom has moved 0.8 Å away from it. At a charge of −1, it has 4 O at 2.40 to 2.86 Å and 3 Dy at 2.59 to 2.71 Å, and 2 O atoms have moved 2.5 to 2.7 Å off their sites. At a charge of −2, with one unpaired electron and 44% of the atoms' spin on one Au and two Dy, it has 4 O at 2.47 to 3.01 Å and 3 Dy at 2.53 to 2.70 Å, and 2 O atoms have moved 2.5 to 2.7 Å off their sites.", "The defect's own relaxation in HSE06 gained 0.07 eV at +5, 0.05 eV at +4, 0.04 eV at +3, 0.02 eV at +2, 0.01 eV at +1, 0.00 eV at 0, 0.02 eV at −1, 0.02 eV at −2 and 0.02 eV at −3.", "The following capture's numbers are only for information, and aren't settled, since one of its two states isn't counted as stable. At a charge of +3 the defect can capture an electron from the conduction-band bottom, which frees 4.26 eV. The atoms then move, by 2.9 amu^½ Å in mass-weighted distance, and give 1.52 eV to phonons, so the emission peaks at 2.74 eV. Of that relaxation, 0.30 eV is the correction for the cell's size, mostly for the ions' polarisation beyond it. The motion and its forces are only those within the cell. By the forces that set off that motion, the phonons' mean energy is 67 meV, and so the Huang–Rhys factor is 23. That makes the band 0.75 eV wide at half its height in the cold, and 0.81 eV at 300 K. The two states' parabolas cross 1.2 eV up, which is the classical barrier to capture without light. Any error in HSE06's gap passes into these energies. This capture is at the level (+3/+2), 1.20 eV above the valence-band top and 4.26 eV below the conduction-band bottom. That isn't among the levels above, since the state at a charge of +2 misses being stable by 0.04 eV where it comes nearest. In that state, with one unpaired electron and 38% of the atoms' spin on one Au, it has 6 O at 2.21 to 2.49 Å.", "Where Au has a partly filled d or f shell, its levels are less sure, since its starting structures and spins come from semilocal functionals, and a hybrid too can misplace such a shell. That near the valence-band top, and at so high a charge, (+4/+3) may not lie in the gap at all, given the error of the correction for the cell's size.", "In the study in r²SCAN, the last hole at a charge of +4 is bound hardly more deeply, if at all, than one that traps itself in the perfect crystal, which gains 0.48 eV with its self-interaction avoided. So it may belong or pass to the host, and that charge may not be stable. HSE06 often makes so wide a gap too narrow, by a few tenths of an eV or, in the widest, by over 2 eV, so levels may lie further from one edge or both than is given, and one just inside the true gap may be missed.", "The search was cut short on the side of more negative charges, so one that isn't counted may be stable near the conduction band."], "on DD-RSH-CAM": ["Our DFT code then relaxed the perfect cell and eleven of the defect's structures in DD-RSH-CAM, on the same lattice. The perfect cell's atoms hardly moved. The valence-band top and the gap of 6.73 eV are DD-RSH-CAM's by our DFT code for the crystal's own cell, whose atoms were relaxed likewise, but on a k-mesh and with its symmetry kept. That narrowed the gap by 0.01 eV. The 4f electrons of Dy are held in the core, so any band edge, level or trapping that they would bring is left out. DD-RSH-CAM's share of exact exchange falls from 100% at short range to 25% at long range, which is the inverse of the crystal's electronic permittivity, and is half way between at 0.3 Å.", "The study in r²SCAN has these doubts. A charge more negative than −1 would be unusual for this defect, and isn't counted. Its last electrons may be trapped on the host's atoms beside it. Whether a charge more negative than −1 is stable isn't known, since that turns on an energy that this method can't give. The hybrid started only from its structures, so a level beside a charge of −2 isn't settled here either.", "At each structure's end our DFT code searched for a lower electronic state, with the net spin free. The atoms were held in that search, so it can miss a state that is lower only once they have moved. For the states that count it found none more than 0.03 eV lower.", "With r²SCAN, VASP also relaxed the states that are stable or nearly so in a larger supercell, of 160 atoms whose images lie 15.0 Å apart, and corrected them likewise. That changed their energies by +0.28 eV at +5, +0.12 eV at +4, +0.05 eV at +3, 0.00 eV at +2, −0.01 eV at +1, −0.04 eV at 0, −0.10 eV at −1, −0.22 eV at −2 and +0.11 eV at −3. DD-RSH-CAM wasn't run in that cell, and its energies at those charges are given the same changes. A still larger cell might move a level by up to as much again, either way. Any other charge takes the change of the nearest one that was repeated.", "As the Fermi level rises through the gap, the defect's charge seems to go from +5 to +4, then +3, then +2, then +1, then −1, then −2, then −3. (+5/+4) lies 0.58 eV above the valence-band top and 6.15 eV below the conduction-band bottom. (+4/+3) lies 0.88 eV above the valence-band top and 5.84 eV below the conduction-band bottom. (+3/+2) lies 1.99 eV above the valence-band top and 4.74 eV below the conduction-band bottom. (+2/+1) lies 2.07 eV above the valence-band top and 4.66 eV below the conduction-band bottom. (+1/−1) lies 4.34 eV above the valence-band top and 2.38 eV below the conduction-band bottom. It takes more than one electron at once (negative U), and there the charge 0 lies 0.84 eV higher. (−1/−2) isn't settled, and came out 5.85 eV above the valence-band top and 0.88 eV below the conduction-band bottom. (−2/−3) isn't settled, and came out 6.65 eV above the valence-band top and 0.08 eV below the conduction-band bottom.", "Counting from the valence-band top, the study from r²SCAN's energies, in HSE06's gap of 5.5 eV, has (+4/+3) at 0.33 eV; (+3/+1) at 1.19 eV; (+1/−1) at 3.25 eV; (−1/−2) at 4.89 eV. That puts (+4/+3) 5.12 eV, (+3/+1) 4.26 eV, (+1/−1) 2.20 eV and (−1/−2) 0.57 eV below HSE06's conduction-band bottom. Not all of that study's levels are settled.", "At a charge of +3, it has 4 O at 2.01 Å. At a charge of +4, with one unpaired electron and 83% of the atoms' spin on two O and one Au, it has 6 O at 2.01 to 2.32 Å. At a charge of +2, with one unpaired electron and 35% of the atoms' spin on one Au, it has 6 O at 2.19 to 2.49 Å. At a charge of +5, it has 6 O at 1.99 Å. At a charge of +1, it has 3 O at 1.99 to 2.40 Å, and one Dy atom has moved 0.7 Å away from it.", "The defect's own relaxation in DD-RSH-CAM gained 0.18 eV at +5, 0.12 eV at +4, 0.09 eV at +3, 0.05 eV at +2, 0.01 eV at +1, 0.01 eV at 0, 0.02 eV at −1, 0.02 eV at −2 and 0.02 eV at −3.", "At a charge of +2 the defect can capture an electron from the conduction-band bottom, which frees 4.66 eV. The atoms then rearrange, by 46.4 amu^½ Å in mass-weighted distance, and give 1.65 eV to phonons, so the emission peaks at 3.01 eV. Of that relaxation, 0.32 eV is the correction for the cell's size, mostly for the ions' polarisation beyond it. The motion and its forces are only those within the cell. An atom moves by 1.5 Å or more, even to the nearest copy of the final structure. Any error in DD-RSH-CAM's gap passes into these energies. So this capture's relaxation probably includes a step from one well to another, which one pair of parabolas doesn't describe, and no phonon energy, Huang–Rhys factor, barrier or width is given. This isn't the light of a transition within Au's own d or f shells, which wasn't calculated. This hybrid's light, as it's calculated here, wasn't checked against measurement.", "Where Au has a partly filled d or f shell, its levels are less sure, since its starting structures and spins come from semilocal functionals, and a hybrid too can misplace such a shell. That near the conduction-band bottom, and at so high a charge, (−2/−3) may not lie in the gap at all, given the error of the correction for the cell's size. At a charge of +5 the correction for the cell's size is 3.2 eV. It takes the charge as a point, and hasn't been tested here at so high a charge, so what rests on that state is less sure than usual. The search stops at a charge of −3, though the defect may have room for more electrons. So a level may be missing where the Fermi level is high.", "The charge +2 is stable by only 0.04 eV, which is within this method's error, so it may not be stable at all. In the study in r²SCAN, the last hole at a charge of +5 and +4 is bound hardly more deeply, if at all, than one that traps itself in the perfect crystal, which gains 0.48 eV with its self-interaction avoided. So it may belong or pass to the host, and those charges may not be stable. In our tests on oxides of Zn, Cd or main-group metals, DD-RSH-CAM's gap was usually wider than the measured one, in nine of them by 0.7 eV on average. So this gap may be too wide, and levels may lie nearer one edge or both than is given.", "The search can miss holes that are trapped on separate anions, and the hybrid was given a further start for them only where its notes say so, on one choice of atoms. So a state with several holes may lie lower than any here, by some tenths of an eV or more, which would move or add levels on the valence band's side.", "No charge more positive than +5 was calculated, though it may reach one, so a level may be missing, and the formation energy too high."]}, "run_times": ["HSE06 single point, with a search for lower states, in our DFT code, 2 runs (80 to 81 atoms): 390 to 452 s each on 8 vCPUs (AMD EPYC).", "HSE06 relaxation, with a search for lower states, in our DFT code, 12 runs (80 to 81 atoms): 262 to 3,211 s each on 8 vCPUs (AMD EPYC, Intel Xeon).", "HSE06 band edges of the host in our DFT code (40 atoms): 62 s on 16 vCPUs (AMD EPYC).", "HSE06 relaxation of the host's own cell in our DFT code (40 atoms): 125 s on 8 vCPUs (AMD EPYC).", "HSE06 band edges of the host in our DFT code (40 atoms): 200 s on 8 vCPUs (Intel Xeon).", "DD-RSH-CAM single point, with a search for lower states, in our DFT code, 2 runs (80 to 81 atoms): 574 to 952 s each on 8 vCPUs (AMD EPYC, Intel Xeon).", "DD-RSH-CAM relaxation, with a search for lower states, in our DFT code, 13 runs (80 to 81 atoms): 232 to 3,266 s each on 8 vCPUs (AMD EPYC, Intel Xeon).", "DD-RSH-CAM band edges of the host in our DFT code (40 atoms): 78 s on 16 vCPUs (AMD EPYC).", "DD-RSH-CAM relaxation of the host's own cell in our DFT code (40 atoms): 244 s on 8 vCPUs (AMD EPYC).", "DD-RSH-CAM band edges of the host in our DFT code (40 atoms): 572 s on 8 vCPUs (Intel Xeon).", "HSE06 single point of a reference in our DFT code (1 atoms): 15 s on 8 vCPUs (AMD EPYC).", "r²SCAN single point, with a search for lower states, in our DFT code, 6 runs (80 to 81 atoms): 58 to 361 s each on 8 vCPUs (AMD EPYC, Intel Xeon).", "r²SCAN single point of a reference in our DFT code (1 atoms): 7 s on 8 vCPUs (Intel Xeon).", "G₀W₀ of the host in our DFT code (40 atoms): 27 s on 16 vCPUs (Intel Xeon).", "G₀W₀ of a doped supercell in our DFT code, 3 runs (81 atoms): 83 to 92 s each on 16 vCPUs (AMD EPYC)."]}